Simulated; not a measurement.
{"formula": "BiRuO4", "space_group": "Pc", "property": "Bader charges", "method": {"name": "r²SCAN, with Bader's analysis of the density", "program": "our DFT code", "known_error": "In our tests on over 100 crystals, our DFT code's and VASP's mean charges of an element differed by 0.01 e in the median, and by about 0.3 e at most, in perchlorates, where our DFT code's match a calculation with all the electrons."}, "notes": ["Sites are numbered by element in the order of the structure's list, and are given only where an element's atoms differ by 0.05 e or more.", "A Bader charge is not an oxidation state: in a salt it's usually smaller, and in an alloy it also counts how the atoms share the space.", "Our own script averages the atoms' charges, and gives any maximum of the density on a bond between two like atoms of a non-metal or metalloid to those atoms.", "The values leave out spin–orbit coupling.", "The remaining notes are on the crystal's structure and ground state.", "The magnetic orders were compared without spin–orbit coupling, which is strong on Ru, and can change which is lowest.", "r²SCAN can choose the wrong magnetic order, or give one to a crystal that really has none."], "caution": "The crystal's structure or ground state is in some doubt; see the notes after the results.", "values": {"mean_charges_e": {"Bi": 2.06, "Ru": 2.08, "O": -1.04}, "charges_of_unlike_sites_e": {"O1": -1.11, "O2": -1.07, "O3": -0.93, "O4": -1.02}, "mean_basin_volumes_Å3": {"Bi": 16.8, "Ru": 10.2, "O": 12.2}}, "structure": {"cell": {"a": 5.62, "b": 5.041, "c": 5.48, "beta": 102.64}, "sites": [["Bi", "2a", 0, 0.2203, 0], ["Ru", "2a", 0.4459, 0.2597, 0.5354], ["O", "2a", 0.1081, 0.3727, 0.4154], ["O", "2a", 0.3057, 0.0336, 0.7803], ["O", "2a", 0.5471, 0.4771, 0.2892], ["O", "2a", 0.7439, 0.083, 0.6356]], "relaxed_in": "r²SCAN", "starting_structure": "a calculated one from the Alexandria database"}, "ground_state": {"method": "r²SCAN", "program": "our DFT code", "energy_above_hull_meV_per_atom": 67, "magnetic_order": "antiferromagnetic"}, "notes_on_the_results": {"notes": ["The remaining notes are on the crystal's structure and ground state.", "The crystal's relaxation began in space group P2_1/c with 12 atoms in the primitive cell, and didn't keep that symmetry.", "The crystal lies 67 meV per atom above another structure of this formula, one from Alexandria in space group P2_1/c.", "The pattern of the opposed spins is in doubt, since the order that was lowest in rougher runs seems to lack a change of structure by which the ground state gained.", "Without a U, the gap in r²SCAN of a compound with moments on an open d shell can be several times too narrow."]}, "run_times": {"this_property": ["Our DFT code, r²SCAN single point with Bader charges (24 atoms, 320 k-points, spin-polarised): 1.7 min on 16 vCPUs (AMD EPYC)."]}}